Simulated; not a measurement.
{"formula": "K2CoV2O7", "space_group": "P-42_1m", "property": "infrared spectrum", "method": {"name": "r²SCAN+U (U = 2.3 eV on Co and 1 eV on V), from the harmonic vibrations at Γ and the Born charges, with those charges from Berry phases, and with the electronic permittivity in HSE06", "program": "dft", "known_error": "In our tests of r²SCAN on 200 measured infrared and Raman lines of 41 crystals, half of the frequencies were within 1.6% and nine in ten within 7%, soft ones worst, but no intensity was compared with a measurement; none of those tests was on a magnet."}, "notes": ["In our tests HSE06's electronic permittivity was 5% below the measured one in MnO, and 7 to 25% below PBEsol+U's in four oxides.", "By symmetry, the optical modes are 10A1 + 7B1, seen in Raman spectra alone; 10B2 + 18E, seen in both Raman and infrared spectra; and 6A2, seen in neither.", "Only a few kinds of bond are examined in naming a mode's motion, so it may also stretch others.", "The lines are at their harmonic, transverse frequencies. Stability away from Γ wasn't calculated. Intensities are areas, averaged over directions and for a mole of the formula as it's written. A relative one has the largest as 100, and is null where symmetry forbids the line. Brackets give the direction of the field that is absorbed. Only the main shares of the kinetic energy are given.", "The remaining notes are on the crystal's structure and ground state.", "In our tests on oxides, the gap in r²SCAN with a U missed measured ones by 0.5 eV on average, and was about as often too wide as too narrow.", "r²SCAN+U can choose the wrong magnetic order, or give one to a crystal that really has none."], "caution": "The crystal's structure or ground state is in some doubt; see the notes after the results.", "values": {"infrared_active_lines": 28, "strongest_line_cm-1": 760, "its_intensity_km_per_mol": 3028, "total_intensity_km_per_mol": 7565, "highest_polar_longitudinal_frequency_cm-1": 987, "lines": [{"frequency_cm-1": 59, "symmetry": "E (⊥ c)", "relative_intensity": 0, "raman_active": true, "kinetic_energy": "O 52%, K 17%, V 17%"}, {"frequency_cm-1": 60, "symmetry": "B1", "relative_intensity": null, "raman_active": true, "kinetic_energy": "K 82%"}, {"frequency_cm-1": 79, "symmetry": "A2", "relative_intensity": null, "raman_active": false, "kinetic_energy": "K 69%, O 27%"}, {"frequency_cm-1": 87, "symmetry": "E (⊥ c)", "relative_intensity": 2, "raman_active": true, "kinetic_energy": "K 67%, O 18%"}, {"frequency_cm-1": 93, "symmetry": "B1", "relative_intensity": null, "raman_active": true, "kinetic_energy": "O 63%, Co 17%"}, {"frequency_cm-1": 101, "symmetry": "A1", "relative_intensity": null, "raman_active": true, "kinetic_energy": "K 63%, O 26%"}, {"frequency_cm-1": 103, "symmetry": "E (⊥ c)", "relative_intensity": 0, "raman_active": true, "kinetic_energy": "V 34%, O 31%, K 30%", "motion": "shifts V₂O₇ groups"}, {"frequency_cm-1": 109, "symmetry": "E (⊥ c)", "relative_intensity": 0, "raman_active": true, "kinetic_energy": "K 71%"}, {"frequency_cm-1": 111, "symmetry": "A2", "relative_intensity": null, "raman_active": false, "kinetic_energy": "O 51%, K 29%, V 20%"}, {"frequency_cm-1": 111, "symmetry": "B1", "relative_intensity": null, "raman_active": true, "kinetic_energy": "Co 49%, O 23%, V 17%"}, {"frequency_cm-1": 114, "symmetry": "B2 (∥ c)", "relative_intensity": 2, "raman_active": true, "kinetic_energy": "K 55%, O 27%, Co 17%"}, {"frequency_cm-1": 121, "symmetry": "A1", "relative_intensity": null, "raman_active": true, "kinetic_energy": "K 36%, V 33%, O 30%", "motion": "shifts V₂O₇ groups"}, {"frequency_cm-1": 128, "symmetry": "E (⊥ c)", "relative_intensity": 3, "raman_active": true, "kinetic_energy": "O 62%, Co 25%"}, {"frequency_cm-1": 135, "symmetry": "A1", "relative_intensity": null, "raman_active": true, "kinetic_energy": "K 39%, O 39%, V 22%"}, {"frequency_cm-1": 150, "symmetry": "B2 (∥ c)", "relative_intensity": 0, "raman_active": true, "kinetic_energy": "K 43%, Co 27%, O 19%"}, {"frequency_cm-1": 153, "symmetry": "E (⊥ c)", "relative_intensity": 0, "raman_active": true, "kinetic_energy": "O 63%, Co 15%"}, {"frequency_cm-1": 169, "symmetry": "B2 (∥ c)", "relative_intensity": 1, "raman_active": true, "kinetic_energy": "O 52%, K 24%", "motion": "bends V₂O₇ groups"}, {"frequency_cm-1": 175, "symmetry": "E (⊥ c)", "relative_intensity": 3, "raman_active": true, "kinetic_energy": "K 74%, O 21%"}, {"frequency_cm-1": 183, "symmetry": "A1", "relative_intensity": null, "raman_active": true, "kinetic_energy": "K 61%, O 34%"}, {"frequency_cm-1": 195, "symmetry": "A2", "relative_intensity": null, "raman_active": false, "kinetic_energy": "O 95%", "motion": "bends V₂O₇ groups"}, {"frequency_cm-1": 196, "symmetry": "B2 (∥ c)", "relative_intensity": 2, "raman_active": true, "kinetic_energy": "K 51%, O 17%, Co 16%"}, {"frequency_cm-1": 222, "symmetry": "E (⊥ c)", "relative_intensity": 1, "raman_active": true, "kinetic_energy": "Co 45%, O 31%, V 22%"}, {"frequency_cm-1": 225, "symmetry": "A1", "relative_intensity": null, "raman_active": true, "kinetic_energy": "O 95%", "motion": "bends V₂O₇ groups"}, {"frequency_cm-1": 232, "symmetry": "B1", "relative_intensity": null, "raman_active": true, "kinetic_energy": "O 98%", "motion": "bends V₂O₇ groups"}, {"frequency_cm-1": 246, "symmetry": "E (⊥ c)", "relative_intensity": 0, "raman_active": true, "kinetic_energy": "O 81%", "motion": "bends V₂O₇ groups"}, {"frequency_cm-1": 265, "symmetry": "B2 (∥ c)", "relative_intensity": 0, "raman_active": true, "kinetic_energy": "O 79%", "motion": "bends V₂O₇ groups"}, {"frequency_cm-1": 292, "symmetry": "E (⊥ c)", "relative_intensity": 5, "raman_active": true, "kinetic_energy": "O 77%, Co 17%", "motion": "bends V₂O₇ groups"}, {"frequency_cm-1": 315, "symmetry": "A2", "relative_intensity": null, "raman_active": false, "kinetic_energy": "O 63%, V 37%", "motion": "bends V₂O₇ groups"}, {"frequency_cm-1": 321, "symmetry": "B1", "relative_intensity": null, "raman_active": true, "kinetic_energy": "O 61%, V 36%", "motion": "bends V₂O₇ groups"}, {"frequency_cm-1": 340, "symmetry": "E (⊥ c)", "relative_intensity": 7, "raman_active": true, "kinetic_energy": "O 75%, V 24%", "motion": "bends V₂O₇ groups"}, {"frequency_cm-1": 345, "symmetry": "A1", "relative_intensity": null, "raman_active": true, "kinetic_energy": "O 85%", "motion": "bends V₂O₇ groups"}, {"frequency_cm-1": 357, "symmetry": "B2 (∥ c)", "relative_intensity": 0, "raman_active": true, "kinetic_energy": "O 91%", "motion": "bends V₂O₇ groups"}, {"frequency_cm-1": 369, "symmetry": "E (⊥ c)", "relative_intensity": 0, "raman_active": true, "kinetic_energy": "O 85%", "motion": "bends V₂O₇ groups"}, {"frequency_cm-1": 403, "symmetry": "A2", "relative_intensity": null, "raman_active": false, "kinetic_energy": "O 94%", "motion": "bends V₂O₇ groups"}, {"frequency_cm-1": 403, "symmetry": "B1", "relative_intensity": null, "raman_active": true, "kinetic_energy": "O 82%, Co 16%", "motion": "bends V₂O₇ groups"}, {"frequency_cm-1": 434, "symmetry": "E (⊥ c)", "relative_intensity": 5, "raman_active": true, "kinetic_energy": "O 71%, Co 22%", "motion": "stretches Co–O"}, {"frequency_cm-1": 462, "symmetry": "B2 (∥ c)", "relative_intensity": 2, "raman_active": true, "kinetic_energy": "O 82%", "motion": "bends V₂O₇ groups"}, {"frequency_cm-1": 475, "symmetry": "A1", "relative_intensity": null, "raman_active": true, "kinetic_energy": "O 84%, V 16%", "motion": "bends V₂O₇ groups"}, {"frequency_cm-1": 480, "symmetry": "E (⊥ c)", "relative_intensity": 0, "raman_active": true, "kinetic_energy": "O 79%", "motion": "bends V₂O₇ groups"}, {"frequency_cm-1": 521, "symmetry": "A1", "relative_intensity": null, "raman_active": true, "kinetic_energy": "V 50%, O 50%", "motion": "stretches V–O symmetrically"}, {"frequency_cm-1": 531, "symmetry": "B2 (∥ c)", "relative_intensity": 0, "raman_active": true, "kinetic_energy": "V 53%, O 47%", "motion": "stretches V–O symmetrically"}, {"frequency_cm-1": 760, "symmetry": "E (⊥ c)", "relative_intensity": 100, "raman_active": true, "kinetic_energy": "O 76%, V 24%", "motion": "stretches V–O"}, {"frequency_cm-1": 810, "symmetry": "B1", "relative_intensity": null, "raman_active": true, "kinetic_energy": "O 68%, V 32%", "motion": "stretches V–O antisymmetrically"}, {"frequency_cm-1": 815, "symmetry": "E (⊥ c)", "relative_intensity": 72, "raman_active": true, "kinetic_energy": "O 65%, V 35%", "motion": "stretches V–O antisymmetrically"}, {"frequency_cm-1": 870, "symmetry": "B2 (∥ c)", "relative_intensity": 7, "raman_active": true, "kinetic_energy": "O 81%, V 19%", "motion": "stretches V–O"}, {"frequency_cm-1": 871, "symmetry": "A1", "relative_intensity": null, "raman_active": true, "kinetic_energy": "O 82%, V 18%", "motion": "stretches V–O"}, {"frequency_cm-1": 871, "symmetry": "E (⊥ c)", "relative_intensity": 3, "raman_active": true, "kinetic_energy": "O 86%", "motion": "stretches V–O antisymmetrically"}, {"frequency_cm-1": 913, "symmetry": "A2", "relative_intensity": null, "raman_active": false, "kinetic_energy": "O 71%, V 29%", "motion": "stretches V–O antisymmetrically"}, {"frequency_cm-1": 924, "symmetry": "E (⊥ c)", "relative_intensity": 0, "raman_active": true, "kinetic_energy": "O 80%, V 19%", "motion": "stretches V–O"}, {"frequency_cm-1": 935, "symmetry": "B2 (∥ c)", "relative_intensity": 29, "raman_active": true, "kinetic_energy": "O 74%, V 25%", "motion": "stretches V–O"}, {"frequency_cm-1": 936, "symmetry": "A1", "relative_intensity": null, "raman_active": true, "kinetic_energy": "O 75%, V 25%", "motion": "stretches V–O"}]}, "structure": {"cell": {"a": 8.454, "c": 5.577}, "sites": [["K", "4e", 0.1606, 0.6606, 0.4907], ["Co", "2a", 0, 0, 0], ["V", "4e", 0.3576, 0.8576, 0.0513], ["O", "2c", 0, 0.5, 0.8432], ["O", "4e", 0.3545, 0.8545, 0.756], ["O", "8f", 0.089, 0.1796, 0.8276]], "relaxed_in": "r²SCAN+U (U = 2.3 eV on Co and 1 eV on V)", "starting_structure": "a calculated one from the Materials Project"}, "ground_state": {"method": "r²SCAN+U", "program": "dft", "energy_above_hull_meV_per_atom": 0, "magnetic_order": "ferromagnetic", "kind_of_order_is_decided_in_this_method": false}, "notes_on_the_results": {"notes": ["The Born charges, as means over directions and each element's atoms, are 1.21 for K, 2.25 for Co, 3.52 for V and −1.67 for O. A line's dipole needn't follow from the mean Born charges, since their principal values run from 0.89 to 1.49 for K, from 0.90 to 2.92 for Co, from 2.72 to 4.08 for V and from −4.80 to −0.63 for O.", "The remaining notes are on the crystal's structure and ground state.", "The magnetic order is undecided, since the lowest states are too close to rank with confidence."]}, "run_times": {"this_property": ["r²SCAN+U finite-difference Γ-point phonons with their ground state (24 atoms, 54 k-points, spin-polarised): 30 s on one H100 GPU.", "r²SCAN+U single point with Berry-phase polarisation, 20 runs (24 atoms, 96 k-points, spin-polarised): 81 s to 6.8 min each on 4 vCPUs, summing to 67 min.", "r²SCAN+U single point with Berry-phase polarisation, 3 runs (24 atoms, 96 k-points, spin-polarised): 5 to 6 s each on one H100 GPU, summing to 16 s.", "r²SCAN+U single point with Berry-phase polarisation (24 atoms, 96 k-points, spin-polarised): 32 s on 16 vCPUs (AMD EPYC 9R45).", "HSE06 single point (24 atoms, 16 k-points, spin-polarised): 2.2 min on 16 vCPUs (Intel Xeon 6975P-C).", "HSE06 DFPT permittivity and Born charges with their ground state (24 atoms, 16 k-points, further k-points of its own for the field's response, spin-polarised): 5.3 min on 32 vCPUs (AMD EPYC).", "Together these used 8.0 vCPU-hours and 46 s of an H100."]}}